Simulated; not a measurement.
{"formula": "Rb5AuBr4", "space_group": "I4/mmm", "property": "refractive index and optical absorption", "method": {"name": "r²SCAN+rVV10 by independent particles, moved to HSE06's gap, without excitons, local fields, phonons or spin–orbit coupling", "program": "dft", "known_error": "In our tests on 54 crystals with direct gaps over 1.2 eV, it missed the refractive index measured below the gap by 3% on average, while Abbe numbers were about a quarter too high, and absorption near the edge was often only half the measured."}, "notes": ["If p, d or f levels of Au form a band edge, spin–orbit coupling mixes them, which can shrink the spread between polarisations.", "The onsets share the error of HSE06's gap. In our tests on 150 semiconductors to which it gave 1 to 4 eV, HSE06 missed the measured gap by 0.3 eV on average, and was up to about 1 eV too narrow in ionic ones.", "Coordinates of k are in the reciprocal axes of the conventional cell.", "The remaining notes are on the crystal's structure and ground state.", "In our tests on compounds of Rh, Ir, Pd, Pt or Au with oxygen or a halogen, the gap in r²SCAN+rVV10 was typically 30 to 50% narrower than HSE06's, which may itself be too wide."], "values": {"refractive_index_at_long_wavelengths": 1.73, "electronic_permittivity": 2.98, "refractive_index_at_589_nm": 1.78, "refractive_index_at_589_nm_by_polarisation": {"across c": 1.79, "along c": 1.77}, "birefringence_at_long_wavelengths": 0.013, "birefringence_at_589_nm": 0.026, "abbe_number": 15, "onset_of_direct_absorption_at_1_per_μm_eV": 3.44, "onset_above_band_gap_eV": 0.0, "onset_of_direct_absorption_at_10_per_μm_eV": 4.46, "direct_absorption_at_589_nm_per_μm": 0, "efficiency_of_an_ideal_solar_cell_0.5_μm_thick_by_direct_absorption_percent": 1.5}, "structure": {"cell": {"a": 4.842, "c": 34.247}, "sites": [["Rb", "2a", 0, 0, 0], ["Rb", "4e", 0, 0, 0.1999], ["Rb", "4e", 0, 0, 0.3997], ["Au", "2b", 0, 0, 0.5], ["Br", "4e", 0, 0, 0.0999], ["Br", "4e", 0, 0, 0.2999]], "relaxed_in": "r²SCAN+rVV10", "starting_structure": "a calculated one from the Alexandria database"}, "ground_state": {"method": "r²SCAN+rVV10", "program": "dft", "energy_above_hull_meV_per_atom": 27, "magnetic_order": "none"}, "notes_on_the_results": {"notes": ["Every transition is moved up by 0.25 eV, which makes the least direct gap 3.44 eV, as in HSE06. That is also its band gap.", "The transition across r²SCAN+rVV10's least direct gap, at the zone-boundary point k = (0.5, 0, 0.5), is allowed: its Kane energy 2|p|²/m is 3.42 eV, as a mean over polarisations (5.1 across c and 0.00 along c).", "Some polarisation reaches 1 per μm at 3.44 eV, and at 4.51 eV all of them do, a spread of 1.07 eV. By axis, it is first reached at 3.44 eV across c and 4.51 eV along c.", "Up to 10 eV, the mean ε₂, smoothed by 0.1 eV, has peaks of 3.2 at 4.9 eV, 1.9 at 5.7 eV and 3.1 at 7.8 eV."]}, "run_times": {"this_property": ["HSE06 single point with band energies (10 atoms, 25 k-points, bands at 4 k-points): 20 s on 16 vCPUs (Intel Xeon).", "r²SCAN+rVV10 single point with independent-particle optics (10 atoms, 49 k-points, 114 bands, k·p interpolation between the k-points): 42 s on 4 vCPUs (AMD EPYC).", "r²SCAN+rVV10 single point with independent-particle optics (10 atoms, 49 k-points, 1 k-point for the optics, 27 empty bands): 21 s on 4 vCPUs (AMD EPYC).", "Together these used 9.5 vCPU-minutes."]}}